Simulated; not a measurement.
{"step": "HCHO* → CH2* + O*", "covered_by": "Me-amd*, 5 in the cell, or 3.1 a nm²", "abbreviations": {"Me-amd": "N,N'-dimethylacetamidinate, C4H9N2"}, "face": "Ru(0001)", "about": "Part of a network of reactions for the thermal atomic layer deposition of Ru on itself. The slab was cut from the crystal at rev-vdW-DF2's lattice (a = 2.711, c = 4.276 Å), and is 6.4 Å thick, with its lowest 50% of atoms held. In rev-vdW-DF2's tests of this slab with Cl, CO and an adatom, a finer k-mesh than the energies' moved an energy of adsorption by up to 0.01 eV (0.5%), a wider cell (where the site was the same) by 0.01 eV (0.6%), and more held layers by 0.07 eV (3.3%), where the percentages are of those energies' mean size.", "method": "Plane-wave PAW DFT in our DFT code. rev-vdW-DF2 made the structures and vibrations, from starts that learned potentials proposed, and r²SCAN+rVV10, optB88-vdW and RPBE are single points on those structures. optB88-vdW is close kin to rev-vdW-DF2, so their agreement shows little. RPBE has no dispersion, so it binds large fragments too weakly, to the slab and to each other. A star marks what is adsorbed. Energies are electronic, with no zero-point energy unless they say so. PET-MAD ran with D3 dispersion. The slab is Ru100, with its lowest 50 atoms held, in a cell of 1.59 nm² by 25 Å, with a dipole correction. Its k-mesh is 2×2 shifted for structures and 3×3 shifted for energies, which are extrapolated from a Gaussian smearing of 0.2 eV. Each energy had a search for lower electronic states. rev-vdW-DF2's also tested for a magnet, and the other methods have spin only where it found one. In a bond or a structure the slab's atoms are marked (s) and the layer's (l), and z is from the slab's highest atom under the layer alone. Atoms count as bonded within 1.22 times the sum of their covalent radii plus 0.1 Å, and hollows of different stacking aren't told apart. Wavenumbers are with the slab held still, so by the reduced mass the stretch of a bond to one of its atoms is too low, by up to about half where that atom is much the lighter. The layer is held still too, so the stretch of a heavy atom's bond to one of its light atoms can be several times too low. The layer's copies are spectators, and whatever the equation names is added to them. Every structure has that same count, which stay whole on the slab but are arranged anew, and its energy is taken against the layer alone, as its own search arranged it, which needn't be the lowest way. What is added can squeeze the spectators into the rest of a small cell, which can cost more than on a wide face at this coverage. Only a metal atom that is added, bare or in a complex, may bond to spectators, and not if one of its ligands is their like. Any other bond to one counts as another species, and so as another step. Whether such a layer would form, or last at a process's temperature, isn't tested here. Each reactant and product is at its lowest found, in a cell of its own with the whole layer.", "the_layer_alone_in_rev-vdW-DF2": {"copies_by_their_bonds": {"N to 1 Ru (×2)": 3, "N to 1 Ru; N to 2 Ru": 2}}, "search": "The learned potential PET-MAD began 18 scans and 40 guesses with the bonds half made, tried tops in 112 further arrangements of the spectators, and refined the lowest. DFT tried 3 of its lowest paths, and a lower one may exist. Moves between sites, of the spectators too, are taken to be faster than the step.", "known_errors": ["Against 15 barriers of small molecules on Ru, Rh, Ir and NiAl, derived from measurements (three are those of functionals that match molecular beams, one of them RPBE), the mean absolute error was 0.41 eV (46% of the mean size) in rev-vdW-DF2, 0.50 (55%) in r²SCAN+rVV10, 0.35 (39%) in optB88-vdW and 0.16 (18%) in RPBE. On average rev-vdW-DF2 put the 7 from the gas 0.56 eV (77%) too low, the 5 splittings on the surface 0.29 eV (31%) too low and the 3 recombinations 0.28 eV (22%) too high. In rev-vdW-DF2, 29 differences between them of over 0.2 eV (0.87 on average) were 58% off, and 86% had the right sign. So rev-vdW-DF2 missed our pass mark (0.2 eV and 25%, with differences under 50% off and 85% right in sign). RPBE met it. Trends between faces are barely tested. No measured case had a halogen, a precursor or a large ligand, or was on Mo or a silicide.", "That check is of clean faces. Among spectators only two values were checked, water's binding among O on Ru and CO's barrier to burning among O on Rh (with 0.44 of a layer, against the measured 0.5), and the mean absolute error was 0.18 eV (20% of the mean size) in rev-vdW-DF2, 0.33 (37%) in r²SCAN+rVV10, 0.18 (21%) in optB88-vdW and 0.27 (30%) in RPBE. These are too few for a pass.", "A lower arrangement may exist. A fragment that is no step's reactant has seldom had such a start.", "Of 161 random states and tops on covered faces, a search twice as long from another seed found one lower by over 0.1 eV for 29 (18%), by 1.12 eV at most, and only a higher one for 25. It found one for 1 of the 2 that had none.", "In 14 random cases with no spin in the narrower cells, VASP's r²SCAN+rVV10 gave the saddles' heights over their two ends within 0.008 eV of this program's on average (1.0% of their mean size), and 0.04 eV at worst."], "outcome": "The top is a saddle that was converged on DFT's forces, with a negative curvature along its mode. DFT relaxations from its two sides gave the structures before and after it. Those could stop at 0.05 eV/Å, so either may be a shelf and no true minimum.", "top_above_the_reactants_eV": {"covered": {"rev-vdW-DF2": 0.87, "r²SCAN+rVV10": 0.93, "optB88-vdW": 0.81, "RPBE": 1.09, "range": "0.28 eV, 30% of their mean size (0.12 eV without RPBE)"}, "clean": {"rev-vdW-DF2": 0.83, "r²SCAN+rVV10": 0.89, "optB88-vdW": 0.82, "RPBE": 0.85}}, "top_above_the_free_molecule_eV": {"covered": {"rev-vdW-DF2": -0.31, "r²SCAN+rVV10": -0.51, "optB88-vdW": -0.3, "RPBE": 1.04, "range": "1.55 eV, 287% of their mean size (0.21 eV without RPBE)", "signs": "differ, but only by RPBE's"}, "clean": {"rev-vdW-DF2": -0.56, "r²SCAN+rVV10": -0.72, "optB88-vdW": -0.54, "RPBE": 0.26}}, "top_above_the_products_eV": {"covered": {"rev-vdW-DF2": 1.98, "r²SCAN+rVV10": 2.1, "optB88-vdW": 1.92, "RPBE": 2.15, "range": "0.23 eV, 11% of their mean size (0.18 eV without RPBE)"}, "clean": {"rev-vdW-DF2": 2.01, "r²SCAN+rVV10": 2.24, "optB88-vdW": 1.9, "RPBE": 1.87}}, "reaction_energy_eV": {"covered": {"rev-vdW-DF2": -1.11, "r²SCAN+rVV10": -1.18, "optB88-vdW": -1.11, "RPBE": -1.06, "range": "0.12 eV, 11% of their mean size (0.07 eV without RPBE)", "signs": "agree"}, "clean": {"rev-vdW-DF2": -1.17, "r²SCAN+rVV10": -1.35, "optB88-vdW": -1.08, "RPBE": -1.02}}, "rise_of_the_top_from_the_clean_face_eV": {"rev-vdW-DF2": 0.25, "r²SCAN+rVV10": 0.21, "optB88-vdW": 0.24, "RPBE": 0.78, "range": "0.57 eV, 154% of their mean size (0.04 eV without RPBE)", "signs": "agree"}, "rates": {"about": "By transition-state theory, at kT/h over the highest in free energy of the top and the two sides, with no tunnelling, diffusion or count of equivalent paths. Where two fragments meet, a constant is per site, and is to be multiplied by both coverages. The adsorbate's atoms vibrate harmonically on a rigid slab, with imaginary modes and those under 50 cm⁻¹ raised to that, which understates the entropy of what is loosely bound. They leave out the layer's own vibrations and the entropy of its arrangements.", "°C": [200, 300, 400], "forward": {"rev-vdW-DF2_zero_point_change_to_the_top_eV": -0.01, "rev-vdW-DF2_prefactor_over_the_top_at_300_°C_per_s": "8.0e+12", "log10_rate_constant_per_s": {"rev-vdW-DF2": [3.7, 5.3, 6.5], "r²SCAN+rVV10": [3.1, 4.8, 6.1], "optB88-vdW": [4.4, 5.9, 7.0], "RPBE": [1.3, 3.4, 4.9], "range": [3.1, 2.5, 2.1], "range_without_RPBE": [1.3, 1.1, 0.9]}}, "backward": {"rev-vdW-DF2_zero_point_change_to_the_top_eV": 0.04, "rev-vdW-DF2_prefactor_over_the_top_at_300_°C_per_s": "1.3e+13", "log10_rate_constant_per_s": {"rev-vdW-DF2": [-8.5, -4.7, -2.0], "r²SCAN+rVV10": [-9.8, -5.8, -2.9], "optB88-vdW": [-7.8, -4.1, -1.5], "RPBE": [-10.3, -6.2, -3.3], "range": [2.5, 2.1, 1.8], "range_without_RPBE": [2.0, 1.7, 1.4]}}, "from_the_gas": {"about": "Of an ideal gas that is trapped at every collision, and then either leaves or takes this step, on 15 sites a nm². It assumes a free way to where the path begins, which may be a ready hole in the layer, so the real chance may be orders of magnitude lower.", "collisions_per_site_and_s_at_10_Pa": [15000.0, 13000.0, 12000.0], "log10_chance_per_collision_if_the_way_in_is_free": {"rev-vdW-DF2": [-1.3, -1.7, -2.0], "r²SCAN+rVV10": [0.0, -0.3, -0.6], "optB88-vdW": [-1.3, -1.8, -2.0], "RPBE": [-15.6, -13.5, -12.1], "range": [15.6, 13.2, 11.5], "range_without_RPBE": [1.3, 1.5, 1.4]}}}, "in_rev-vdW-DF2": {"apart": {"HCHO*": "C to 3 Ru; O to 1 Ru", "CH2*": "C to 3 Ru; H to 1 Ru", "O*": "O to 3 Ru"}, "along_the_path": {"before": {"eV_against_the_top_on_the_structures_mesh": -0.71, "parting_C1–O4_Å": 1.42, "bonded": "C to 1 Ru; O to 2 Ru"}, "top": {"eV_against_the_top_on_the_structures_mesh": 0.0, "parting_C1–O4_Å": 1.96, "bonded": "C to 1 Ru; O to 3 Ru"}, "after": {"eV_against_the_top_on_the_structures_mesh": -1.32, "parting_C1–O4_Å": 2.8, "bonded": "C to 3 Ru; H to 1 Ru; O to 3 Ru"}}, "at_the_top": {"bonds_to_the_slab_Å": {"C1–Ru(s)": [2.0], "O4–Ru(s)": [2.07, 2.09, 2.37]}, "own_bonds_Å": {"C1–H2": 1.09, "C1–H3": 1.1}, "bader_charge_e": -0.98, "bader_charges_e": {"C1": -0.15, "H2": 0.03, "H3": 0.01, "O4": -0.86}, "work_function_eV": {"the_layer_alone": 2.63, "with_it": 2.66}, "wavenumbers_cm-1": "463i 183 227 281 469 518 604 759 993 1321 2971 3060", "to_the_nearest_spectators_Å": ["H2–H(l) 2.14", "H3–H(l) 2.14", "O4–H(l) 2.40"], "structure_Å": "C1 0.00 0.00 1.81; H2 -0.51 -0.72 2.45; H3 0.38 0.85 2.40; O4 -1.73 0.85 1.43; Ru(s) 0.72 -0.54 0.02; Ru(s) -3.28 1.76 -0.12; Ru(s) -2.00 -0.50 -0.11; Ru(s) -0.66 1.76 -0.11; H(l) 0.30 -2.70 2.36; H(l) 2.38 0.67 3.13; H(l) -2.74 -1.13 2.33"}}, "notes": ["Some of the clean face's values are from a cell of another width."], "doubts": ["The barrier to getting through the layer from the gas has no estimate here, and may be what limits this step."], "run_times": ["a search for a fragment's layers with the learned potential PET-MAD (220 atoms): 5,787 s on 16 vCPUs (AMD EPYC).", "anneals by molecular dynamics, and relaxations with a learned potential, and not DFT (175 atoms): 136 s on one shared H100.", "relaxations with a learned potential, and not DFT (175 atoms): 3 s on one shared H100.", "rev-vdW-DF2 relaxation of a slab in our DFT code, 4 runs (175 atoms): 212 to 501 s each on 16 vCPUs (AMD EPYC).", "rev-vdW-DF2 single point on a slab in our DFT code, with a search for lower electronic states, 3 runs (175 to 179 atoms): 58 to 1,085 s each on 16 vCPUs (AMD EPYC).", "a search for a fragment's poses with the learned potential PET-MAD (104 atoms): 192 s on 16 vCPUs (AMD EPYC).", "a search for a step's saddles with the learned potential PET-MAD, 2 runs (104 to 179 atoms): 784 to 2,591 s each on 16 vCPUs (AMD EPYC).", "a search for a fragment's poses among spectators with the learned potential PET-MAD (179 atoms): 1,423 s on 16 vCPUs (Intel Xeon).", "rev-vdW-DF2 search for a saddle and its ends in our DFT code, with the learned potential PET-MAD choosing the steps (179 atoms): 1,829 s on 16 vCPUs (AMD EPYC).", "r²SCAN+rVV10 single point on a slab in our DFT code, with a search for lower electronic states, 2 runs (175 to 179 atoms): 311 to 415 s each on 16 vCPUs (AMD EPYC).", "optB88-vdW single point on a slab in our DFT code, with a search for lower electronic states, 2 runs (175 to 179 atoms): 117 to 291 s each on 16 vCPUs (AMD EPYC, Intel Xeon).", "RPBE single point on a slab in our DFT code, with a search for lower electronic states, 2 runs (175 to 179 atoms): 86 to 92 s each on 16 vCPUs (AMD EPYC).", "rev-vdW-DF2 force constants of an adsorbate by finite differences in our DFT code (179 atoms): 816 s on 16 vCPUs (AMD EPYC)."]}